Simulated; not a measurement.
{"formula": "Rb5NaAs2", "space_group": "P6_3/mmc", "property": "refractive index and optical absorption", "method": {"name": "r²SCAN+rVV10 by independent particles, moved to HSE06's gap, without excitons, local fields, phonons or spin–orbit coupling", "program": "dft", "known_error": "In our tests on 54 crystals with direct gaps over 1.2 eV, it missed the refractive index measured below the gap by 3% on average, while Abbe numbers were about a quarter too high, and absorption near the edge was often only half the measured."}, "caution": "The crystal's structure or ground state is in some doubt; see the notes after the results.", "values": {"refractive_index_at_long_wavelengths": 2.67, "electronic_permittivity": 7.1, "refractive_index_at_589_nm": 2.47, "refractive_index_at_589_nm_by_polarisation": {"across c": 2.54, "along c": 2.4}, "birefringence_at_long_wavelengths": 0.264, "birefringence_at_589_nm": 0.137, "abbe_number": null, "onset_of_direct_absorption_at_1_per_μm_eV": 0.7, "onset_above_band_gap_eV": 0.29, "onset_of_direct_absorption_at_10_per_μm_eV": 1.59, "direct_absorption_at_589_nm_per_μm": 17, "efficiency_of_an_ideal_solar_cell_0.5_μm_thick_by_direct_absorption_percent": 8.8}, "structure": {"cell": {"a": 6.074, "c": 20.673}, "sites": [["Rb", "2c", "1/3", "2/3", 0.25], ["Rb", "4e", 0, 0, 0.1237], ["Rb", "4f", "1/3", "2/3", 0.0519], ["Na", "2d", "1/3", "2/3", 0.75], ["As", "4f", "1/3", "2/3", 0.6177]], "relaxed_in": "r²SCAN+rVV10", "starting_structure": "a calculated one from the Alexandria database"}, "ground_state": {"method": "r²SCAN+rVV10", "program": "dft", "energy_above_hull_meV_per_atom": 39, "magnetic_order": "none"}, "notes_on_the_results": {"notes": ["Every transition is moved up by 0.22 eV, which makes the least direct gap 0.59 eV, as in HSE06. The band gap in HSE06 is 0.41 eV, and without phonons nothing is absorbed between the two.", "The transition across r²SCAN+rVV10's least direct gap, at Γ, is allowed: its Kane energy 2|p|²/m is 1.00 eV, as a mean over polarisations (0.00 across c and 3.0 along c). That is summed over the 3 transitions within about 0.03 eV of the lowest.", "Some polarisation reaches 1 per μm at 0.63 eV, and at 0.77 eV all of them do, a spread of 0.14 eV. By axis, it is first reached at 0.77 eV across c and 0.63 eV along c.", "Up to 8 eV, the mean ε₂, smoothed by 0.1 eV, has peaks of 7.6 at 2.8 eV, 5.5 at 4.2 eV and 2.3 at 7.0 eV.", "Light of 589 nm lies above the direct gap, so the index there is the real part of a complex one, which we haven't tested and which can change fast with the wavelength. The mean index doesn't rise from 656 nm to 486, where it is 2.73 and 2.34, so it has no Abbe number.", "Sunlight (AM1.5G) offers 66.9 mA/cm² above the band gap of 0.41 eV, of which a film 500 nm thick on a mirror, with no reflection at its front, absorbs 59.7 by direct transitions. With only the radiative loss of a perfect absorber with that gap, a film's efficiency would be 8.8%.", "The onsets share the error of HSE06's gap. In our tests on 27 semiconductors to which it gave under 1 eV, HSE06 missed the measured gap by 0.2 eV on average.", "The remaining notes are on the crystal's structure and ground state.", "In r²SCAN+rVV10, a gap as narrow as this crystal's is often half the real one, or less."]}, "run_times": {"this_property": ["HSE06 single point with band energies, 2 runs (16 atoms, 50 k-points): 29 s (bands at 4 k-points) and 44 s (bands at 3 k-points) on 32 vCPUs.", "r²SCAN+rVV10 single point with independent-particle optics (16 atoms, 72 k-points, 194 bands, k·p interpolation between the k-points): 2.7 min on 4 vCPUs (Intel Xeon).", "r²SCAN+rVV10 single point with independent-particle optics (16 atoms, 72 k-points, 1 k-point for the optics, 23 empty bands): 80 s on 4 vCPUs (Intel Xeon).", "Together these used 55 vCPU-minutes."]}}